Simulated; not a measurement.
{"material": "amorphous Ga₁O₁.₀₉N₀.₂₇ on GaN", "family": "amorphous insulators on GaN and silicon carbide", "design": {"channel": "GaN", "host": "Ga", "guest": null, "share": 0.3, "nitrogen": 0.2}, "what": "one cell of amorphous Ga₁O₁.₀₉N₀.₂₇", "formula": "Ga55N15O60", "method": "Quenched from the melt with the learned potential PET-MAD, which also gave the vibrations, and relaxed with its cell in r²SCAN (our DFT code). The gap with vibrations is from one snapshot, so its difference from the gap at rest is noisy. A gap is at Γ. It passes over one filled level for every 20 anions, and up to as many empty ones that are spread over fewer than ten atoms. The optical permittivity is from r²SCAN in VASP.", "check_against_measurements": {"summary": "Barriers for holes were compared with 18 photoemission values from three groups, mostly of simple oxides on GaN. A change of insulator within one group's values was 0.63 eV off, against 1.03 eV for predicting no change, but among the metal oxides alone it was hardly better than predicting no change. Barriers for electrons failed the same check (1.6 eV off, no better than no change), and oxynitrides, the interface's own dipole and the other properties are unchecked.", "properties": {"barrier for holes": {"bar": "missed, with an error in a change of 0.63 eV, where 0.5 was allowed and predicting no change gives 1.03", "least_change_taken_as_resolved": "0.65 eV"}}, "failed": {"barrier for electrons": "an error in a change of 1.63 eV, against a bar of 0.50 and 1.60 for predicting no change"}}, "known_limit": "Against 12 measured cases on GaN and SiC, ten of this method's conduction edges were within about 0.8 eV, as often high as low. MgO's was about 3 eV too low, and that of an oxide of Al and Ti 1.5 eV too high. So a change in the barrier for electrons between insulators was no better than predicting none.", "caveats": ["By our own rule, a cell is partly crystallised if its cations' strongest Bragg peak is over half a perfect crystal's. Glassy ones have 0.15 to 0.4 of it, and some lie between.", "The hybrid's gaps of these glasses can miss those of real films by about 2 eV either way. Silica's is 9.9 eV against a measured 8.9 (Afanas'ev and Stesmans, 2000), and MgO's barriers on GaN are 2.3 eV for holes and 0.1 for electrons, against a measured 1.2 and 2.8 (Supardan and colleagues, 2019)."], "quench_ps": 14.7, "partly_crystallised": false, "density_g_cm3": 4.986, "optical_permittivity_zz": 3.803, "gap_ev": {"r2scan": 1.818, "hse06": 2.79, "dielectric_dependent_pbe0": 3.632, "dielectric_dependent_pbe0_with_vibrations": 3.476}, "cations": {"Ga": {"anions_around": 4.218, "median_bond_angstrom": 1.89}}, "largest_force_left_ev_angstrom": 0.053, "structure_from_learned_potential": {"lattice_angstrom": [[11.86, 0.0, 0.0], [0.0, 11.86, 0.0], [0.0, 0.0, 11.86]], "sites_fractional": [["Ga", 0.7352, 0.5658, 0.1639], ["Ga", 0.3495, 0.3144, 0.2703], ["Ga", 0.148, 0.2112, 0.9844], ["O", 0.4059, 0.7705, 0.0857], ["O", 0.6719, 0.2698, 0.7573], ["Ga", 0.9481, 0.6551, 0.5981], ["Ga", 0.9674, 0.4788, 0.783], ["Ga", 0.2488, 0.8098, 0.8307], ["N", 0.8004, 0.6744, 0.5369], ["N", 0.1335, 0.1424, 0.8471], ["O", 0.9503, 0.7638, 0.717], ["Ga", 0.4032, 0.9722, 0.5563], ["O", 0.5202, 0.2966, 0.9838], ["O", 0.3137, 0.3698, 0.5485], ["O", 0.6452, 0.8325, 0.0801], ["N", 0.4625, 0.0394, 0.0565], ["O", 0.9461, 0.7615, 0.9982], ["Ga", 0.8149, 0.3613, 0.2693], ["Ga", 0.3403, 0.7152, 0.6259], ["N", 0.2026, 0.7739, 0.3186], ["Ga", 0.0231, 0.0356, 0.8226], ["N", 0.433, 0.4396, 0.3417], ["O", 0.6673, 0.5009, 0.72], ["O", 0.2868, 0.2926, 0.9872], ["O", 0.9718, 0.3524, 0.3029], ["Ga", 0.8142, 0.6178, 0.386], ["O", 0.0238, 0.5396, 0.6573], ["O", 0.0368, 0.3063, 0.0561], ["O", 0.7872, 0.6853, 0.2479], ["Ga", 0.9018, 0.1108, 0.3433], ["O", 0.6237, 0.7503, 0.6685], ["O", 0.1823, 0.1474, 0.1248], ["O", 0.302, 0.5315, 0.9319], ["Ga", 0.5825, 0.4516, 0.4159], ["O", 0.8165, 0.3912, 0.5371], ["O", 0.096, 0.5462, 0.1205], ["Ga", 0.8089, 0.7812, 0.1042], ["O", 0.0621, 0.3527, 0.5333], ["O", 0.1186, 0.0226, 0.348], ["Ga", 0.9251, 0.2872, 0.5672], ["Ga", 0.6718, 0.6074, 0.6126], ["O", 0.3564, 0.9973, 0.7034], ["Ga", 0.4504, 0.0546, 0.2223], ["Ga", 0.1849, 0.3272, 0.6248], ["O", 0.8636, 0.9044, 0.1703], ["O", 0.7265, 0.482, 0.335], ["O", 0.3926, 0.1527, 0.8477], ["Ga", 0.2375, 0.921, 0.3555], ["Ga", 0.4423, 0.0037, 0.836], ["Ga", 0.8826, 0.0382, 0.5721], ["O", 0.0433, 0.7566, 0.5212], ["Ga", 0.5744, 0.3535, 0.8445], ["Ga", 0.1085, 0.6849, 0.4005], ["Ga", 0.1233, 0.0708, 0.5185], ["N", 0.0258, 0.9986, 0.6342], ["Ga", 0.7315, 0.8174, 0.5673], ["O", 0.6805, 0.4263, 0.9398], ["O", 0.9208, 0.3332, 0.753], ["Ga", 0.0466, 0.444, 0.4076], ["O", 0.5284, 0.0437, 0.5125], ["O", 0.7842, 0.213, 0.3118], ["N", 0.4441, 0.4309, 0.7882], ["N", 0.352, 0.9369, 0.2443], ["Ga", 0.4411, 0.4245, 0.6275], ["O", 0.8042, 0.0171, 0.4313], ["Ga", 0.608, 0.7892, 0.8206], ["O", 0.1878, 0.378, 0.7666], ["Ga", 0.6074, 0.9754, 0.0238], ["Ga", 0.6939, 0.3648, 0.6259], ["O", 0.8292, 0.1762, 0.6245], ["Ga", 0.9828, 0.4517, 0.0603], ["Ga", 0.1962, 0.5015, 0.2317], ["O", 0.4204, 0.8113, 0.5326], ["O", 0.463, 0.6993, 0.3042], ["O", 0.212, 0.7866, 0.6769], ["Ga", 0.1065, 0.0262, 0.1886], ["O", 0.6632, 0.3189, 0.1821], ["N", 0.5919, 0.9509, 0.8546], ["O", 0.9657, 0.5819, 0.3957], ["O", 0.7236, 0.0817, 0.0723], ["Ga", 0.2582, 0.1192, 0.7562], ["O", 0.2064, 0.1726, 0.6143], ["N", 0.5731, 0.5516, 0.1311], ["O", 0.3753, 0.5748, 0.5713], ["O", 0.8463, 0.4526, 0.1375], ["O", 0.3797, 0.7147, 0.7778], ["Ga", 0.4297, 0.5869, 0.8501], ["Ga", 0.5966, 0.4002, 0.0717], ["O", 0.169, 0.913, 0.0968], ["N", 0.2, 0.3444, 0.2614], ["Ga", 0.8806, 0.0341, 0.0916], ["Ga", 0.4086, 0.1895, 0.0116], ["Ga", 0.4549, 0.5555, 0.2353], ["O", 0.645, 0.8447, 0.438], ["O", 0.9823, 0.1547, 0.4722], ["O", 0.7648, 0.8218, 0.8529], ["Ga", 0.8201, 0.2194, 0.7753], ["Ga", 0.0755, 0.2562, 0.2047], ["O", 0.5885, 0.605, 0.4767], ["O", 0.4295, 0.2109, 0.1956], ["O", 0.3337, 0.9145, 0.9103], ["O", 0.8472, 0.5863, 0.8228], ["O", 0.2609, 0.9831, 0.497], ["Ga", 0.6438, 0.0045, 0.4215], ["O", 0.8478, 0.0785, 0.8318], ["Ga", 0.7449, 0.968, 0.7952], ["Ga", 0.3301, 0.7517, 0.2288], ["Ga", 0.0692, 0.8477, 0.6563], ["Ga", 0.3142, 0.4924, 0.4494], ["O", 0.768, 0.9463, 0.6413], ["N", 0.5622, 0.3685, 0.545], ["Ga", 0.0687, 0.8592, 0.9879], ["O", 0.5986, 0.0606, 0.2801], ["N", 0.1764, 0.5383, 0.391], ["Ga", 0.6814, 0.1664, 0.201], ["O", 0.981, 0.9985, 0.9786], ["Ga", 0.5498, 0.707, 0.056], ["Ga", 0.164, 0.5869, 0.9815], ["Ga", 0.8941, 0.732, 0.8561], ["Ga", 0.7085, 0.5699, 0.8912], ["N", 0.9701, 0.1166, 0.201], ["O", 0.1004, 0.8938, 0.8309], ["O", 0.7605, 0.6454, 0.03], ["O", 0.0357, 0.5067, 0.9217], ["O", 0.3139, 0.588, 0.178], ["Ga", 0.3375, 0.9201, 0.0715], ["N", 0.5671, 0.6572, 0.9002], ["Ga", 0.5249, 0.7437, 0.4365], ["O", 0.1753, 0.7338, 0.9481], ["Ga", 0.3035, 0.3868, 0.8635]]}, "structure_after_r2scan": {"lattice_angstrom": [[11.636, 0.015, 0.161], [0.015, 12.108, -0.241], [0.161, -0.241, 11.839]], "sites_fractional": [["Ga", 0.7401, 0.5695, 0.1583], ["Ga", 0.3538, 0.3188, 0.2708], ["Ga", 0.1481, 0.212, 0.9827], ["O", 0.4045, 0.7657, 0.0839], ["O", 0.6715, 0.2781, 0.7516], ["Ga", 0.9477, 0.6572, 0.6008], ["Ga", 0.9745, 0.4768, 0.7774], ["Ga", 0.2479, 0.8076, 0.8307], ["N", 0.7997, 0.677, 0.5378], ["N", 0.1285, 0.1453, 0.8436], ["O", 0.9572, 0.7618, 0.7227], ["Ga", 0.3989, 0.9611, 0.559], ["O", 0.5216, 0.2956, 0.9857], ["O", 0.3169, 0.3662, 0.5427], ["O", 0.6429, 0.8354, 0.0823], ["N", 0.4594, 0.0406, 0.0569], ["O", 0.9428, 0.7678, 0.0024], ["Ga", 0.8138, 0.3639, 0.2691], ["Ga", 0.3443, 0.7097, 0.6276], ["N", 0.1982, 0.7713, 0.3112], ["Ga", 0.0201, 0.036, 0.8221], ["N", 0.4363, 0.4421, 0.3414], ["O", 0.6701, 0.5109, 0.7173], ["O", 0.285, 0.2969, 0.984], ["O", 0.9713, 0.3568, 0.3043], ["Ga", 0.8141, 0.6213, 0.3845], ["O", 0.0204, 0.5373, 0.6473], ["O", 0.0341, 0.3044, 0.0582], ["O", 0.7875, 0.6871, 0.2484], ["Ga", 0.8996, 0.1164, 0.3465], ["O", 0.6181, 0.7542, 0.67], ["O", 0.1888, 0.1488, 0.1184], ["O", 0.2975, 0.5343, 0.9324], ["Ga", 0.5842, 0.4555, 0.416], ["O", 0.8237, 0.3864, 0.5332], ["O", 0.0957, 0.5445, 0.1219], ["Ga", 0.8062, 0.7866, 0.1101], ["O", 0.0676, 0.3472, 0.5286], ["O", 0.1253, 0.0252, 0.3482], ["Ga", 0.9283, 0.2833, 0.5688], ["Ga", 0.6668, 0.613, 0.6112], ["O", 0.3544, 0.9921, 0.7077], ["Ga", 0.4471, 0.0585, 0.2227], ["Ga", 0.1882, 0.3204, 0.6209], ["O", 0.8585, 0.9107, 0.178], ["O", 0.7285, 0.4856, 0.3371], ["O", 0.3914, 0.147, 0.8526], ["Ga", 0.2367, 0.9153, 0.352], ["Ga", 0.44, 0.0004, 0.8417], ["Ga", 0.8816, 0.0373, 0.5725], ["O", 0.0431, 0.7562, 0.5219], ["Ga", 0.5685, 0.3522, 0.8462], ["Ga", 0.1098, 0.6827, 0.3987], ["Ga", 0.125, 0.0667, 0.5197], ["N", 0.0249, 0.997, 0.6364], ["Ga", 0.728, 0.818, 0.5677], ["O", 0.6802, 0.4289, 0.9342], ["O", 0.9215, 0.3331, 0.7479], ["Ga", 0.0427, 0.4472, 0.4162], ["O", 0.5232, 0.0349, 0.5138], ["O", 0.783, 0.2185, 0.3142], ["N", 0.4419, 0.4301, 0.7891], ["N", 0.3528, 0.9397, 0.2427], ["Ga", 0.4397, 0.4246, 0.6278], ["O", 0.8023, 0.022, 0.4308], ["Ga", 0.6069, 0.7888, 0.8253], ["O", 0.1838, 0.3812, 0.7618], ["Ga", 0.6073, 0.975, 0.0268], ["Ga", 0.6981, 0.3734, 0.6257], ["O", 0.828, 0.1746, 0.6236], ["Ga", 0.9857, 0.4483, 0.0579], ["Ga", 0.1954, 0.4985, 0.2309], ["O", 0.4201, 0.8045, 0.5328], ["O", 0.4648, 0.699, 0.2993], ["O", 0.2138, 0.7834, 0.6765], ["Ga", 0.1145, 0.0337, 0.1908], ["O", 0.6676, 0.3192, 0.1803], ["N", 0.5916, 0.9483, 0.8586], ["O", 0.9664, 0.583, 0.3913], ["O", 0.7228, 0.0816, 0.077], ["Ga", 0.2593, 0.1169, 0.7554], ["O", 0.2129, 0.1685, 0.6123], ["N", 0.5775, 0.5495, 0.1293], ["O", 0.3726, 0.5683, 0.5766], ["O", 0.8463, 0.4531, 0.1356], ["O", 0.3792, 0.709, 0.7791], ["Ga", 0.4284, 0.5866, 0.8517], ["Ga", 0.604, 0.399, 0.0711], ["O", 0.1666, 0.9162, 0.0966], ["N", 0.2028, 0.3459, 0.2551], ["Ga", 0.8798, 0.0347, 0.0992], ["Ga", 0.4066, 0.1904, 0.0142], ["Ga", 0.4589, 0.5532, 0.2368], ["O", 0.6482, 0.8443, 0.4358], ["O", 0.9854, 0.1504, 0.4753], ["O", 0.7663, 0.8229, 0.8517], ["Ga", 0.8177, 0.2205, 0.7731], ["Ga", 0.0748, 0.2594, 0.2052], ["O", 0.5855, 0.6088, 0.4752], ["O", 0.4336, 0.212, 0.1965], ["O", 0.3363, 0.9067, 0.9137], ["O", 0.8538, 0.5861, 0.8234], ["O", 0.2553, 0.9678, 0.5004], ["Ga", 0.6424, 0.0013, 0.4186], ["O", 0.844, 0.0834, 0.83], ["Ga", 0.7463, 0.9662, 0.7981], ["Ga", 0.3277, 0.7395, 0.2226], ["Ga", 0.0716, 0.849, 0.6563], ["Ga", 0.3128, 0.4897, 0.4522], ["O", 0.7691, 0.9445, 0.6423], ["N", 0.5672, 0.3766, 0.5435], ["Ga", 0.0656, 0.8652, 0.9871], ["O", 0.5954, 0.0656, 0.2847], ["N", 0.177, 0.5375, 0.3928], ["Ga", 0.6773, 0.1706, 0.2064], ["O", 0.9738, 0.9983, 0.9769], ["Ga", 0.555, 0.7038, 0.0571], ["Ga", 0.1583, 0.5929, 0.9829], ["Ga", 0.8938, 0.731, 0.8603], ["Ga", 0.7079, 0.568, 0.8835], ["N", 0.9741, 0.1195, 0.2045], ["O", 0.1033, 0.898, 0.8314], ["O", 0.7574, 0.6512, 0.0291], ["O", 0.0379, 0.5027, 0.9202], ["O", 0.3171, 0.5809, 0.178], ["Ga", 0.3383, 0.9163, 0.0751], ["N", 0.5676, 0.6571, 0.8995], ["Ga", 0.528, 0.7437, 0.4306], ["O", 0.1681, 0.7345, 0.9451], ["Ga", 0.2962, 0.3903, 0.8639]]}, "run_times": ["r²SCAN and HSE06 on the channel's crystal in our DFT code (4 atoms): 11 s on 16 vCPUs (Intel Xeon).", "melt, quench and vibrations of the glass with PET-MAD, 6 runs (130 atoms): 6,587 to 6,992 s each on 4 vCPUs (AMD EPYC).", "r²SCAN relaxation of the glass in our DFT code, 6 runs (130 atoms): 190 to 612 s each on 16 vCPUs (AMD EPYC, Intel Xeon).", "levels of the glass in our DFT code, once with HSE06 and twice with dielectric-dependent PBE0, 6 runs (130 atoms): 542 to 1,882 s each on 16 vCPUs (AMD EPYC, Intel Xeon).", "melt and quench of the insulator on the channel with PET-MAD, 10 runs (311 atoms): 1,259 to 1,841 s each on 16 vCPUs (AMD EPYC).", "r²SCAN relaxation of the stack in our DFT code, 10 runs (401 atoms): 357 to 1,162 s each on 16 vCPUs (Intel Xeon)."]}